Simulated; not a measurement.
{"material": "I4/mcm Ta₂B(001) on I-4 Zr₃Te(100)", "family": "joints between two conductors", "design": {"substrate": "Zr3Te", "film": "Ta2B", "fit": 1}, "method": "One abrupt interface between two stoichiometric slabs in vacuum, at 0 K, with the film strained to the substrate. Indices are on the axes of each space group's standard setting. Each crystal was relaxed beforehand in r²SCAN+rVV10 in VASP. The learned potential PET-MAD ranked its faces and endings, and with D3 chose the arrangement, and but for magnetic metals and some other magnets set the film's thinning and inner displacements and each slab's far face, which DFT holds as they are. r²SCAN+rVV10 in our DFT code (PAW, 480 eV, dipole correction) relaxed up to 6 Å on each side of the interface, and the same atoms of each slab alone, for up to three pairs of endings. The values are those of the pair with the highest work of separation less the cost of its two cuts, which is the potential's less what the bare slabs gain in DFT.", "check_against_measurements": {"summary": "The works were compared with published values for 30 pairs. The 6 pairs of solid elements, whose values rest on estimated surface energies, were 0.27 J/m² off (root mean square), but the 24 of a metal on a carbide, nitride or boride, mostly measured as liquid drops and then raised by 28% (the median by which the solid metals' calculated surface energies exceed their liquids' measured surface tensions), were 1.3 J/m² too high on average, and their differences hardly beat predicting none (1.15 against 1.26 J/m²). The work functions of 41 faces, nearly all of elements, were 0.31 eV off, and 0.11 eV too low on average. Works between other compounds, and the distance, are unchecked. About a fifth of the library was added after this comparison: most of its magnets, ordered alloys and semimetals, every crystal of over 24 atoms, and those with Pr, Nd or a noble gas.", "properties": {"work of separation": {"bar": "missed, with an error in a change of 1.18 J/m², against a bar of 0.45 and 1.44 for predicting no change", "least_change_taken_as_resolved": "1.45 J/m²"}, "contact potential": {"bar": "missed, with an error in a change of 0.41 eV, against a bar of 0.30 and 0.82 for predicting no change", "least_change_taken_as_resolved": "0.45 eV"}}}, "warnings": ["Nothing tests how far the two crystals would react in time, or whether this interface could be grown. Other faces, endings or oxygen contents can give very different values."], "substrate": {"formula": "Zr3Te", "space_group": "I-4", "lattice_lengths_A": [11.365, 11.365, 5.649], "face": "(100)", "cells_in_the_ending": 1, "outer_planes_before_relaxing": "Zr, ZrTe at 0.7 Å, Zr at 0.9 Å, ZrTe at 1.6 Å", "on_the_relaxed_bare_face": "each element's outermost atom lies at a depth of 0.0 Å for Zr and 0.2 Å for Te", "bare_work_function_eV": 3.16}, "film": {"formula": "Ta2B", "space_group": "I4/mcm", "lattice_lengths_A": [5.768, 5.768, 4.861], "face": "(001)", "cells_in_the_ending": 1, "outer_planes_before_relaxing": "B, Ta₄ at 1.2 Å, B₂ at 2.4 Å (the cut goes through a plane of B₂, and leaves it partly filled, with B)", "on_the_relaxed_bare_face": "each element's outermost atom lies at a depth of 0.0 Å for B and 0.7 Å for Ta", "note": "The lattice lengths are the unstrained crystal's, and the bare levels the strained film's.", "bare_work_function_eV": 5.28}, "fit": "2 cells of Ta₂B(001) on 1 of Zr₃Te(100), with [010] along [001], in 64.2 Å² and 108 atoms; the film is strained by −1.5% and −2.1% in the plane and +1.5% along its normal", "values": {"work_of_separation_J_per_m2": 3.22, "shortest_distance_across_A": 2.33, "contact_potential_eV": 2.12}, "standard_errors": {"work_of_separation_J_per_m2": 0.01, "contact_potential_eV": 0.07, "shortest_distance_across_A": 0.02}, "definitions": {"work_of_separation_J_per_m2": "The energy to part the interface into two relaxed slabs, with the film still strained.", "shortest_distance_across_A": "The shortest distance between an atom of the substrate and one of the film.", "contact_potential_eV": "The film's work function less the substrate's, on the bare faces that join.", "standard_errors": "Rough allowances for tied endings, a field in a slab, charge in r²SCAN's bands or a semimetal's gap on the k-mesh. They aren't statistical, and leave out the method's own error."}, "search": ["the learned potential PET-MAD, with D3's dispersion, relaxed 96 placings of 9 pairs of endings, and has a work of separation of 3.50 J/m² for this one", "Zr₃Te ends, before relaxing and in one cell of its face, in Zr, ZrTe at 0.7 Å, Zr at 0.9 Å, ZrTe at 1.6 Å", "Ta₂B ends, before relaxing and in one cell of its face, in B, Ta₄ at 1.2 Å, B₂ at 2.4 Å (the cut goes through a plane of B₂, and leaves it partly filled, with B)"], "other_endings": ["in the same DFT with Zr₃Te ending in Zr₂, ZrTe at 0.9 Å, ZrTe at 1.5 Å, Zr₂ at 2.2 Å, which ranks 0.03 J/m² behind: contact potential +2.03 eV and work of separation 3.20 J/m², with a bare work function of 3.25 eV for Zr₃Te and B–Zr nearest across (its joined cell's furthest atom, of Zr, moved 0.75 Å)", "in the same DFT with Zr₃Te ending in Zr₂, ZrTe at 0.9 Å, ZrTe at 1.5 Å, Zr₂ at 2.2 Å and Ta₂B ending in B₂, Ta₄ at 1.2 Å, B₂ at 2.4 Å, which ranks 0.08 J/m² behind: contact potential +2.26 eV and work of separation 3.22 J/m², with a bare work function of 3.25 eV for Zr₃Te, a bare work function of 5.51 eV for Ta₂B and B–Zr nearest across (its joined cell's furthest atom, of B, moved 0.66 Å)", "another pair of endings ties with the first, in this ranking or in the potential's alone, so its values could have come first"], "bonding": "shortest distance across 2.33 Å (B–Zr, the film's atom first); contacts within 1.17 times their covalent radii and 0.7 Å of both atoms' shortest: B–Zr 7.8 per nm² at 2.33–2.65 Å, Ta–Zr 17.1 per nm² at 2.75–3.60 Å, Ta–Te 10.9 per nm² at 2.95–3.38 Å", "structure": {"cell_A": [[5.649, 0.0, 0.0], [0.0, 11.365, 0.0], [0.0, 0.0, 43.2]], "symbols": "Zr Zr Te Zr Zr Te Zr Zr Zr Zr Te Zr Zr Te Zr Zr Zr Zr Te Zr Zr Te Zr Zr Zr Zr Te Zr Zr Te Zr Zr Zr Zr Te Zr Zr Te Zr Zr Zr Zr Te Zr Zr Te Zr Zr B Ta Ta Ta Ta B B Ta Ta Ta Ta B B Ta Ta Ta Ta B B Ta Ta Ta Ta B B Ta Ta Ta Ta B B Ta Ta Ta Ta B B Ta Ta Ta Ta B B Ta Ta Ta Ta B B Ta Ta Ta Ta B B Ta Ta Ta Ta B", "substrate_atoms": 48, "positions_from_the_learned_potential_A": [[2.99, 10.37, 7.55], [5.63, 1.15, 7.78], [1.53, 7.87, 7.65], [4.37, 7.28, 8.22], [4.48, 4.07, 8.82], [1.68, 3.41, 8.56], [5.56, 10.13, 9.27], [3.01, 0.9, 9.58], [1.31, 5.98, 9.92], [2.88, 8.88, 10.37], [4.13, 6.1, 10.78], [5.64, 2.11, 10.79], [2.78, 3.61, 11.57], [1.29, 10.96, 11.66], [0.07, 8.17, 11.94], [4.12, 11.12, 12.47], [0.22, 4.75, 12.86], [2.61, 6.85, 13.1], [4.37, 2.4, 13.66], [1.54, 1.61, 13.82], [1.54, 9.76, 14.25], [4.37, 8.96, 14.4], [2.61, 4.51, 14.97], [0.22, 6.62, 15.2], [4.11, 0.22, 15.64], [0.07, 3.21, 16.15], [1.28, 0.37, 16.44], [2.75, 7.8, 16.5], [5.57, 9.25, 17.25], [4.11, 5.32, 17.31], [2.9, 2.47, 17.6], [1.29, 5.47, 18.11], [2.97, 10.35, 18.47], [5.4, 1.18, 18.74], [1.52, 8.0, 19.51], [4.34, 7.24, 19.65], [4.31, 4.1, 19.9], [1.45, 3.32, 20.0], [5.56, 10.27, 20.39], [2.79, 0.87, 20.51], [1.6, 5.8, 21.54], [2.93, 8.64, 22.12], [4.46, 5.66, 22.42], [0.07, 2.54, 22.45], [2.92, 3.25, 22.59], [1.25, 11.05, 22.95], [0.11, 8.31, 22.63], [4.1, 0.04, 22.89], [3.84, 7.92, 35.65], [2.86, 6.01, 35.01], [4.82, 9.82, 35.01], [0.09, 6.93, 35.01], [1.95, 8.91, 35.01], [1.02, 5.08, 33.71], [3.84, 7.92, 33.87], [0.05, 8.87, 32.56], [1.99, 6.97, 32.56], [2.9, 9.78, 32.56], [4.78, 6.06, 32.56], [3.84, 7.92, 31.22], [1.02, 5.08, 31.36], [2.9, 6.03, 30.08], [4.78, 9.81, 30.08], [0.07, 6.97, 30.08], [1.96, 8.87, 30.08], [1.02, 5.09, 28.73], [3.84, 7.91, 29.03], [0.01, 8.81, 27.62], [2.02, 6.98, 27.57], [2.94, 9.73, 27.63], [4.76, 6.07, 27.59], [3.8, 7.9, 26.13], [1.02, 5.09, 26.47], [2.73, 6.02, 24.89], [4.84, 9.84, 25.21], [0.06, 6.9, 25.14], [1.93, 8.98, 25.13], [3.84, 7.98, 24.39], [3.84, 2.24, 35.65], [2.86, 0.33, 35.01], [4.82, 4.14, 35.01], [0.09, 1.25, 35.01], [1.95, 3.22, 35.01], [1.02, 10.76, 33.71], [3.84, 2.24, 33.87], [0.05, 3.18, 32.56], [1.99, 1.29, 32.56], [2.9, 4.1, 32.56], [4.78, 0.37, 32.56], [3.84, 2.24, 31.22], [1.02, 10.76, 31.36], [2.9, 0.34, 30.08], [4.78, 4.13, 30.08], [0.07, 1.29, 30.08], [1.96, 3.19, 30.08], [1.02, 10.74, 28.65], [3.85, 2.25, 29.03], [0.04, 3.18, 27.62], [2.01, 1.34, 27.67], [2.94, 4.11, 27.61], [4.74, 0.4, 27.66], [3.89, 2.27, 26.22], [1.01, 10.75, 26.66], [2.82, 0.38, 25.33], [4.84, 4.15, 25.09], [0.11, 1.2, 25.23], [1.94, 3.23, 25.22], [3.92, 2.18, 24.39]], "relaxed_positions_A": [[2.99, 10.37, 7.55], [5.63, 1.15, 7.78], [1.53, 7.87, 7.65], [4.37, 7.28, 8.22], [4.48, 4.07, 8.82], [1.68, 3.41, 8.56], [5.56, 10.13, 9.27], [3.01, 0.9, 9.58], [1.31, 5.98, 9.92], [2.88, 8.88, 10.37], [4.13, 6.1, 10.78], [5.64, 2.11, 10.79], [2.78, 3.61, 11.57], [1.29, 10.96, 11.66], [0.07, 8.17, 11.94], [4.12, 11.12, 12.47], [0.22, 4.75, 12.86], [2.61, 6.85, 13.1], [4.37, 2.4, 13.66], [1.54, 1.61, 13.82], [1.54, 9.76, 14.25], [4.37, 8.96, 14.4], [2.61, 4.51, 14.97], [0.22, 6.62, 15.2], [4.11, 0.22, 15.64], [0.07, 3.21, 16.15], [1.28, 0.37, 16.44], [2.75, 7.8, 16.5], [5.57, 9.25, 17.25], [4.11, 5.32, 17.31], [2.9, 2.47, 17.6], [1.29, 5.47, 18.11], [2.99, 10.33, 18.47], [5.39, 1.16, 18.74], [1.5, 7.99, 19.53], [4.32, 7.22, 19.63], [4.25, 4.08, 19.91], [1.4, 3.33, 19.98], [5.54, 10.25, 20.44], [2.79, 0.91, 20.52], [1.5, 5.76, 21.6], [2.93, 8.66, 22.14], [4.34, 5.73, 22.38], [0.02, 2.52, 22.42], [2.86, 3.24, 22.62], [1.25, 11.03, 22.99], [0.09, 8.32, 22.69], [4.08, 0.09, 22.91], [3.86, 7.94, 35.69], [2.89, 6.04, 35.05], [4.85, 9.85, 35.05], [0.11, 6.96, 35.05], [1.97, 8.93, 35.05], [1.04, 5.1, 33.75], [3.87, 7.94, 33.91], [0.07, 8.89, 32.6], [2.01, 7.0, 32.6], [2.93, 9.81, 32.6], [4.81, 6.08, 32.6], [3.87, 7.95, 31.26], [1.04, 5.1, 31.4], [2.92, 6.05, 30.12], [4.81, 9.84, 30.13], [0.1, 7.0, 30.12], [1.98, 8.89, 30.12], [1.05, 5.12, 28.77], [3.86, 7.93, 29.01], [0.04, 8.83, 27.66], [2.03, 7.01, 27.62], [2.96, 9.77, 27.68], [4.78, 6.09, 27.64], [3.83, 7.93, 26.2], [1.05, 5.12, 26.47], [2.78, 6.05, 24.95], [4.86, 9.87, 25.22], [0.09, 6.95, 25.21], [1.95, 8.99, 25.17], [3.87, 8.02, 24.39], [3.86, 2.26, 35.69], [2.89, 0.35, 35.05], [4.85, 4.16, 35.05], [0.11, 1.27, 35.05], [1.97, 3.25, 35.05], [1.04, 10.79, 33.75], [3.87, 2.26, 33.91], [0.07, 3.21, 32.6], [2.01, 1.31, 32.6], [2.93, 4.12, 32.6], [4.81, 0.4, 32.6], [3.87, 2.26, 31.26], [1.04, 10.79, 31.4], [2.92, 0.37, 30.12], [4.81, 4.15, 30.13], [0.1, 1.31, 30.12], [1.98, 3.21, 30.12], [1.04, 10.78, 28.7], [3.87, 2.28, 29.01], [0.07, 3.21, 27.66], [2.03, 1.36, 27.71], [2.96, 4.14, 27.65], [4.76, 0.42, 27.69], [3.92, 2.3, 26.26], [1.03, 10.77, 26.69], [2.85, 0.4, 25.35], [4.87, 4.17, 25.11], [0.14, 1.24, 25.25], [1.95, 3.25, 25.27], [3.95, 2.2, 24.4]], "largest_force_eV_per_A": 0.048}, "run_times": ["structure search with the learned potential PET-MAD and D3 (108 atoms): 289 s on 16 vCPUs (Intel Xeon).", "r²SCAN+rVV10 relaxation of a slab in our DFT code, 7 runs (48 to 108 atoms): 91 to 763 s each on 16 vCPUs (Intel Xeon).", "r²SCAN+rVV10 single point of a slab in our DFT code, 7 runs (48 to 108 atoms): 62 to 907 s each on 16 vCPUs (AMD EPYC, Intel Xeon)."]}